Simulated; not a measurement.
{"material": "amorphous SiO₂/largely crystalline HfO₂ with an oxide layer of 75% Pm and 25% Ce", "family": "dipole layers between amorphous silica and largely crystalline hafnia", "design": {"dopant": "Ce", "codopant": "Pm", "share": 75}, "added_cations_1e14_per_cm2": {"Ce": 1.81, "Pm": 5.44}, "method": "Learned potentials made this structure. NEP89 quenched the two films, and PET-MAD relaxed them, and then, with every mass set to 25 u, melted the middle of the stack at 5000 K, held it at 3200 K for 4.5 ps, cooled it to 1400 K in 9 ps and then to 100 K, and relaxed it. r²SCAN in our DFT code at 500 eV (PAW, Γ point, dipole correction) then relaxed it for up to 12 steps, towards 0.12 eV/Å. Atoms tagged 0 stayed where the potentials put them, and those tagged 2 moved as one body. The undoped stacks' and crystalline oxides' values were calculated beforehand in our DFT code, with the same PAW files. A threshold shift is the vacuum step of a blank, which is the same stack with a layer of HfO₂, less this stack's. The learned potential is poor for open 4f shells, so it melted La in place of Pm, and only the DFT relaxation tells the two apart. There Pm is trivalent, with its 4f electrons held in the core, so their levels are left out of the gap.", "check_against_measurements": "This method missed its check: for six elements, differences between mean shifts were 0.32 V off, where 0.25 was allowed and predicting no change gives 0.44. That supports a large change's direction, and not its size. The other quantities are unchecked. No measured shift was compared for Ce. No measured shift was compared for Pm.", "limits": "There is no silicon channel, gate metal or fixed charge, and the layer was put at the interface by hand. The potentials have no explicit long-range electrostatics. PET-MAD's energies favour large dipoles more than r²SCAN's do, so it probably exaggerates differences between layers. The slab's free faces can set its gap. The melt's height is fixed by an assumed volume for each oxide, which the added thickness mostly repeats.", "note": "This is one small glass. Its step scatters from glass to glass by 0.6 to 1.2 V, depending on the layer, so only the mean of many is a prediction. A state's shares are as our DFT code divides it among the atoms, and another division would give other shares.", "caution": "Some of these results are doubtful; see the notes after them.", "zero_of_the_shifts": "The blank only adds HfO₂ to HfO₂, which should shift nothing, yet its vacuum step lies 0.26 ± 0.05 V from that of the stack with no layer, for an unknown cause. So the zero of these shifts is unsure by about that much, and those from the blank were mostly more negative than the measured ones.", "threshold_shift_of_all_cells_V": {"mean": -0.546, "standard_error": 0.064, "cells": 127, "mean_from_the_stack_with_no_layer": -0.279}, "r2SCAN": {"vacuum_step_hafnia_less_silica_eV": -0.386, "slab_gap_eV": 1.389, "highest_filled_state_shares": {"Si": 0.0, "O": 0.95, "Hf": 0.04, "Pm": 0.0, "Ce": 0.0}, "lowest_empty_state_shares": {"Si": 0.0, "O": 0.05, "Hf": 0.0, "Pm": 0.0, "Ce": 0.95}, "threshold_shift_V": -1.215, "largest_force_left_eV_per_angstrom": 0.114, "dopants": {"Ce": {"effective_coordination_number": 4.74, "oxygen_bond_angstrom": 2.191, "share_of_its_oxygens_on_Si": 0.6, "share_of_its_oxygens_on_Hf": 0.5}, "Pm": {"effective_coordination_number": 5.09, "oxygen_bond_angstrom": 2.332, "share_of_its_oxygens_on_Si": 0.53, "share_of_its_oxygens_on_Hf": 0.53}}, "Si_O_Si_bridges": 39, "oxygens_on_one_Si": 18, "O_O_bonds": 0}, "structure_from_the_learned_potentials": {"cell_angstrom": [10.5, 10.5, 30.0], "elements": "Si Si Si Si O Si O O O O O O O O Si O Si O O O O Si Si O Si O Si Si O Si O Si O O Si O O Si Si O Si O O O Si O Si O O O O O O O O Si O O O Si O O O O O O Si O O O Si O O O O Hf Hf Hf O O Hf O Hf O Hf O O Hf O O Hf Hf O O Hf Hf O O Hf Hf O O O O Hf O O Hf O Hf O O Hf O O O O O O O Hf O O O O Hf Hf O O O O O Hf Hf O O O O O O O O Hf Hf O O Pm O Pm O O Pm O O O O O Pm Ce O Pm O Pm O Ce", "tags": "101101010100101010011001100100000010100100011100110111110010110101011110122222222111122111122121111111221112212121212212111211212211122212122222111111111111111111111", "positions_angstrom": [[6.033, 4.164, 17.042], [0.029, 0.477, 6.473], [4.188, 1.152, 11.209], [1.329, 1.096, 10.096], [0.359, 4.674, 5.834], [9.174, 2.469, 11.251], [9.82, 3.483, 7.856], [7.381, 9.136, 12.235], [0.684, 6.24, 8.044], [9.958, 9.666, 12.384], [0.181, 1.954, 5.822], [3.672, 9.9, 8.125], [10.116, 7.448, 10.345], [10.15, 7.222, 5.845], [4.397, 3.946, 9.766], [7.643, 7.976, 5.923], [10.37, 6.138, 9.45], [6.54, 6.491, 7.721], [8.519, 3.264, 5.553], [6.466, 5.481, 16.142], [1.423, 7.78, 16.331], [5.299, 6.483, 8.733], [2.772, 0.63, 7.524], [2.533, 0.987, 11.173], [8.557, 10.134, 11.794], [7.267, 3.893, 7.775], [9.726, 9.904, 8.994], [1.879, 5.04, 11.3], [4.418, 3.445, 8.224], [9.18, 8.419, 6.35], [9.658, 9.838, 5.674], [4.358, 3.107, 6.654], [4.987, 6.878, 5.642], [2.139, 1.494, 8.752], [3.652, 0.974, 14.099], [1.559, 10.446, 6.682], [2.68, 2.952, 18.211], [0.732, 6.16, 6.414], [6.57, 6.749, 6.133], [5.332, 7.997, 9.399], [3.713, 6.039, 6.305], [9.44, 8.628, 7.969], [3.912, 6.239, 7.909], [4.675, 2.674, 10.779], [4.206, 9.27, 9.547], [4.268, 7.865, 17.466], [8.556, 4.02, 8.73], [9.779, 0.637, 7.918], [4.923, 0.077, 10.237], [6.749, 3.8, 13.601], [2.232, 6.563, 5.912], [0.135, 2.014, 10.667], [5.48, 5.259, 9.814], [10.348, 1.563, 14.505], [8.327, 3.123, 10.031], [8.173, 4.513, 13.25], [7.074, 5.351, 5.482], [8.817, 5.601, 9.053], [8.333, 1.241, 11.873], [9.993, 3.36, 6.245], [9.264, 3.579, 12.41], [0.176, 10.164, 16.061], [3.708, 4.437, 5.957], [0.659, 10.101, 9.799], [3.584, 1.677, 6.565], [0.524, 4.978, 10.358], [7.146, 3.866, 6.151], [3.028, 4.622, 10.199], [3.036, 8.7, 10.416], [8.556, 9.866, 10.092], [1.053, 0.668, 15.134], [5.812, 2.971, 5.92], [5.641, 4.659, 18.511], [0.741, 6.687, 24.465], [7.744, 6.686, 24.458], [4.244, 0.068, 22.987], [5.993, 2.732, 24.088], [7.744, 0.07, 22.989], [5.993, 4.203, 22.695], [9.496, 6.731, 22.502], [9.493, 2.732, 24.094], [7.8, 0.244, 20.833], [6.324, 7.309, 20.38], [5.499, 1.292, 18.212], [2.798, 6.511, 16.724], [5.995, 6.73, 22.502], [9.494, 4.203, 22.704], [3.824, 1.652, 17.07], [3.869, 5.992, 15.07], [4.379, 5.363, 20.899], [8.214, 9.465, 19.213], [7.744, 5.318, 22.985], [7.74, 3.88, 24.515], [7.424, 2.695, 20.259], [0.744, 5.32, 22.99], [5.936, 4.074, 20.359], [3.479, 2.605, 14.055], [0.341, 3.04, 19.802], [9.437, 6.594, 20.23], [3.902, 9.181, 19.037], [4.498, 0.685, 12.725], [4.444, 0.534, 15.428], [2.49, 1.483, 22.505], [2.492, 9.456, 22.704], [1.061, 4.108, 18.169], [9.867, 8.218, 18.952], [4.243, 0.042, 20.762], [0.742, 0.07, 22.99], [5.995, 1.48, 22.505], [9.43, 1.765, 20.416], [2.49, 6.734, 22.507], [10.103, 3.251, 16.95], [4.244, 5.318, 22.986], [9.877, 5.47, 18.586], [4.245, 6.685, 24.46], [2.966, 0.241, 18.231], [9.492, 9.454, 22.699], [4.244, 3.877, 24.513], [4.407, 7.81, 20.492], [5.994, 9.452, 22.698], [5.939, 1.043, 20.146], [4.822, 3.414, 16.278], [1.436, 5.0, 16.306], [0.743, 1.437, 24.465], [9.131, 0.772, 18.702], [10.18, 8.435, 16.946], [2.493, 2.732, 24.09], [0.486, 0.479, 20.877], [7.742, 9.128, 24.515], [0.74, 9.13, 24.516], [2.19, 8.301, 19.479], [6.148, 9.354, 19.251], [2.672, 6.628, 20.365], [2.492, 7.982, 24.092], [4.244, 9.127, 24.514], [0.744, 3.88, 24.518], [4.677, 2.615, 20.472], [7.744, 1.437, 24.464], [8.078, 8.133, 20.814], [4.243, 1.435, 24.459], [2.494, 4.204, 22.701], [9.493, 1.483, 22.508], [5.994, 7.98, 24.088], [9.492, 7.981, 24.088], [9.103, 4.658, 14.586], [7.851, 5.871, 12.458], [0.897, 3.644, 14.44], [2.443, 5.671, 18.591], [2.388, 1.636, 20.161], [2.178, 0.111, 14.014], [8.951, 7.17, 16.096], [8.734, 1.382, 16.492], [7.404, 3.289, 17.02], [7.591, 5.535, 20.802], [1.962, 1.694, 15.983], [8.189, 9.486, 17.122], [1.889, 3.964, 12.468], [1.419, 8.618, 11.935], [8.812, 5.108, 16.707], [0.746, 5.902, 20.864], [7.724, 7.386, 10.882], [7.223, 7.08, 18.558], [6.472, 7.882, 16.584], [2.049, 6.486, 11.96], [4.746, 4.363, 14.15]]}, "structure_after_r2SCAN": {"cell_angstrom": [10.5, 10.5, 30.0], "elements": "Si Si Si Si O Si O O O O O O O O Si O Si O O O O Si Si O Si O Si Si O Si O Si O O Si O O Si Si O Si O O O Si O Si O O O O O O O O Si O O O Si O O O O O O Si O O O Si O O O O Hf Hf Hf O O Hf O Hf O Hf O O Hf O O Hf Hf O O Hf Hf O O Hf Hf O O O O Hf O O Hf O Hf O O Hf O O O O O O O Hf O O O O Hf Hf O O O O O Hf Hf O O O O O O O O Hf Hf O O Pm O Pm O O Pm O O O O O Pm Ce O Pm O Pm O Ce", "tags": "101101010100101010011001100100000010100100011100110111110010110101011110122222222111122111122121111111221112212121212212111211212211122212122222111111111111111111111", "positions_angstrom": [[6.245, 3.995, 16.984], [0.029, 0.477, 6.473], [4.224, 1.153, 11.191], [1.352, 1.072, 10.104], [0.359, 4.674, 5.834], [9.192, 2.45, 11.243], [9.82, 3.483, 7.856], [7.429, 9.1, 12.205], [0.684, 6.24, 8.044], [10.01, 9.682, 12.384], [0.181, 1.954, 5.822], [3.672, 9.9, 8.125], [10.142, 7.435, 10.318], [10.15, 7.222, 5.845], [4.393, 3.944, 9.768], [7.643, 7.976, 5.923], [10.377, 6.099, 9.443], [6.54, 6.491, 7.721], [8.519, 3.264, 5.553], [6.642, 5.379, 16.17], [1.539, 7.618, 16.341], [5.299, 6.483, 8.733], [2.772, 0.63, 7.524], [2.572, 0.985, 11.159], [8.598, 10.118, 11.806], [7.267, 3.893, 7.775], [9.726, 9.904, 8.994], [1.834, 4.976, 11.332], [4.418, 3.445, 8.224], [9.18, 8.419, 6.35], [9.658, 9.838, 5.674], [4.358, 3.107, 6.654], [4.987, 6.878, 5.642], [2.139, 1.494, 8.752], [3.72, 1.002, 14.077], [1.559, 10.446, 6.682], [2.939, 2.872, 18.27], [0.732, 6.16, 6.414], [6.57, 6.749, 6.133], [5.359, 8.0, 9.392], [3.713, 6.039, 6.305], [9.44, 8.628, 7.969], [3.912, 6.239, 7.909], [4.716, 2.668, 10.75], [4.23, 9.272, 9.545], [4.503, 7.822, 17.442], [8.556, 4.02, 8.73], [9.779, 0.637, 7.918], [4.956, 0.073, 10.222], [6.909, 3.98, 13.568], [2.232, 6.563, 5.912], [0.136, 1.972, 10.639], [5.47, 5.262, 9.817], [10.43, 1.527, 14.588], [8.339, 3.118, 10.029], [8.392, 4.597, 13.235], [7.074, 5.351, 5.482], [8.817, 5.601, 9.053], [8.344, 1.219, 11.853], [9.993, 3.36, 6.245], [9.339, 3.542, 12.398], [0.357, 10.064, 16.045], [3.708, 4.437, 5.957], [0.677, 10.074, 9.782], [3.584, 1.677, 6.565], [0.515, 4.927, 10.331], [7.146, 3.866, 6.151], [3.028, 4.59, 10.254], [3.073, 8.701, 10.426], [8.573, 9.837, 10.096], [1.174, 0.625, 15.136], [5.812, 2.971, 5.92], [5.946, 4.433, 18.48], [1.005, 6.648, 24.46], [8.009, 6.647, 24.453], [4.508, 0.028, 22.982], [6.258, 2.693, 24.083], [8.008, 0.03, 22.984], [6.258, 4.164, 22.69], [9.76, 6.692, 22.497], [9.757, 2.693, 24.089], [8.051, 0.195, 20.825], [6.536, 7.264, 20.442], [5.65, 1.158, 18.22], [3.009, 6.472, 16.738], [6.259, 6.691, 22.497], [9.758, 4.164, 22.699], [3.972, 1.55, 17.1], [4.105, 6.005, 15.068], [4.689, 5.364, 20.862], [8.451, 9.415, 19.236], [8.008, 5.278, 22.98], [8.004, 3.841, 24.51], [7.68, 2.626, 20.219], [1.008, 5.28, 22.985], [6.213, 4.009, 20.365], [3.528, 2.644, 14.045], [0.633, 2.96, 19.792], [9.662, 6.524, 20.217], [4.127, 9.126, 19.042], [4.58, 0.747, 12.708], [4.523, 0.542, 15.384], [2.754, 1.444, 22.5], [2.757, 9.416, 22.699], [1.333, 4.036, 18.159], [10.065, 8.147, 18.919], [4.465, 0.008, 20.747], [1.006, 0.031, 22.986], [6.26, 1.441, 22.5], [9.73, 1.692, 20.416], [2.754, 6.695, 22.502], [10.314, 3.232, 16.931], [4.508, 5.279, 22.981], [10.143, 5.419, 18.536], [4.51, 6.645, 24.455], [3.109, 0.186, 18.299], [9.757, 9.415, 22.694], [4.509, 3.838, 24.508], [4.616, 7.8, 20.523], [6.259, 9.413, 22.693], [6.167, 0.999, 20.147], [4.981, 3.319, 16.236], [1.827, 4.827, 16.267], [1.007, 1.398, 24.46], [9.414, 0.696, 18.7], [10.317, 8.343, 16.922], [2.758, 2.692, 24.086], [0.774, 0.429, 20.867], [8.006, 9.089, 24.51], [1.005, 9.09, 24.511], [2.431, 8.191, 19.411], [6.391, 9.234, 19.256], [2.916, 6.561, 20.361], [2.756, 7.943, 24.087], [4.508, 9.088, 24.509], [1.008, 3.841, 24.513], [4.924, 2.568, 20.49], [8.008, 1.398, 24.459], [8.322, 8.073, 20.812], [4.507, 1.396, 24.454], [2.758, 4.165, 22.696], [9.757, 1.444, 22.503], [6.258, 7.941, 24.083], [9.757, 7.942, 24.083], [9.355, 4.701, 14.559], [8.161, 5.948, 12.4], [1.029, 3.553, 14.532], [2.691, 5.597, 18.577], [2.659, 1.572, 20.178], [2.263, 0.138, 13.97], [9.058, 7.071, 16.12], [9.019, 1.282, 16.56], [7.588, 3.088, 16.824], [7.861, 5.467, 20.822], [2.074, 1.653, 16.004], [8.357, 9.43, 17.125], [1.796, 3.906, 12.492], [1.331, 8.513, 11.733], [8.976, 4.995, 16.734], [0.992, 5.846, 20.843], [7.818, 7.412, 10.864], [7.461, 6.895, 18.635], [6.722, 7.731, 16.772], [1.975, 6.445, 11.942], [4.894, 4.342, 14.199]]}, "notes_on_the_results": {"known_limit": "Where our DFT code holds a lanthanide's 4f shell in the core, it uses pslibrary's PAW files with an added f projector. That projector was set by agreement with VASP, so a repeat in VASP isn't wholly independent. "}, "run_times": ["melt and quench of 2 cells with the learned potential PET-MAD, 64 runs (165 atoms): 2,588 to 6,067 s each on 4 vCPUs (AMD EPYC, Intel Xeon).", "r²SCAN relaxation in our DFT code, 128 runs (165 atoms): 529 to 2,604 s each on 16 vCPUs (AMD EPYC, Intel Xeon).", "HSE06 single point in our DFT code, 4 runs (165 atoms): 817 to 1,322 s each on 16 vCPUs (AMD EPYC, Intel Xeon)."]}